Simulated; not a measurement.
{"formula": "BaMnRuO6", "space_group": "P312", "property": "relaxed structure and formation energy", "method": {"name": "r²SCAN+U (U = 1.7 eV on Mn)", "program": "dft", "known_error": "On oxides and halides with a U in our tests, it missed measured formation enthalpies by 0.03 eV per atom and volumes by 1% on average. Its competing phases and elements may have used any of our builds. Put on one zero, their energies agreed within 0.13 meV per atom in nine of ten, but about one magnetic run in fifty ended in another state."}, "notes": ["A learned potential took the relaxation's first steps, and DFT finished it. No distortion of lower symmetry was looked for, except any that an order of spins or orbitals brings, so the crystal may be unstable against one.", "The hull is built from a list of measured and predicted phases of these elements, in the same method. Most of those were relaxed by a learned potential and then loosely by DFT, which in a few left the potential's cell as it was.", "The energies of the metals with a U, and of O₂, F₂ and Cl₂, each have a shift that is fitted to measured formation enthalpies.", "The formation energy is relative to bcc Ba, Mn's fitted energy, hcp Ru and O₂'s fitted energy.", "Our list of phases has no other structure of this formula, so none was compared.", "The calculation leaves out spin–orbit coupling, which is strong on Ru, and can change or remove the moments, and with them the order and any gap.", "r²SCAN+U can choose the wrong magnetic order, or give one to a crystal that really has none."], "caution": "Some of these results are doubtful; see the notes after them.", "values": {"formation_energy_eV_per_atom": -1.883, "energy_above_hull_meV_per_atom": 14, "band_gap_eV": 0.14, "gap_is_direct": false, "least_direct_gap_eV": 0.17, "density_g_per_cm3": 5.03, "volume_Å3_per_atom": 14.27, "magnetic_order": "ferrimagnetic", "kind_of_order_is_decided_in_this_method": false, "net_moment_μB_per_formula_unit": 1.0, "dimensions_of_bonding": 3, "is_polar": false, "nearest_neighbours_Å": {"Mn–O": 1.89, "Ru–O": 1.91, "Ba–O": 2.68}, "neighbours": {"Ba": "6 O at 2.68 Å [BaO₆ octahedron, angles 81 to 100°; 6 more O at 3.57 Å]", "Mn": "6 O at 1.89 Å [MnO₆ octahedron, angles 79 to 101°]", "Ru": "6 O at 1.91 Å [RuO₆ octahedron, angles 78 to 101°]", "O": "1 Mn at 1.89 Å, 1 Ru at 1.91 Å (Mn–O–Ru 102°) and 1 Ba at 2.68 Å"}, "shortest_distances_of_other_pairs_Å": {"Mn–Ru": 2.94}, "lowest_mixture_of_other_formulas": [{"formula": "BaRu2O6", "space_group": "P-31m", "share_of_atoms": 0.5, "formation_energy_eV_per_atom": -1.765, "structure_is_by_analogy": true}, {"formula": "BaMnO3", "space_group": "P6_3mc", "share_of_atoms": 0.238, "formation_energy_eV_per_atom": -2.539, "structure_is_from": "the Materials Project"}, {"formula": "BaMn8O16", "space_group": "P-1", "share_of_atoms": 0.198, "formation_energy_eV_per_atom": -2.064, "structure_is_by_analogy": true}, {"formula": "O2", "share_of_atoms": 0.064}], "energy_above_that_mixture_meV_per_atom": 14}, "structure": {"cell": {"a": 5.099, "c": 5.702}, "sites": [["Ba", "1a", 0, 0, 0], ["Mn", "1d", "1/3", "2/3", 0.5], ["Ru", "1f", "2/3", "1/3", 0.5], ["O", "6l", 0.0029, 0.3945, 0.6874]], "relaxed_in": "r²SCAN+U (U = 1.7 eV on Mn)", "before_relaxation": {"source": "a calculated one from the Alexandria database", "space_group": "P312", "cell": {"a": 5.169, "c": 5.804}, "sites": [["Ba", "1a", 0, 0, 0], ["Mn", "1d", "1/3", "2/3", 0.5], ["Ru", "1f", "2/3", "1/3", 0.5], ["O", "6l", 0.0013, 0.3885, 0.6879]]}}, "notes_on_the_results": {"notes": ["Through its 6 O, Ba shares corners with 6 Mn and 6 Ru. Through its 6 O, Mn shares edges with 3 Ru, and corners with 6 Ba. Through its 6 O, Ru shares edges with 3 Mn, and corners with 6 Ba.", "The magnetic order is undecided, since the lowest states are too close to rank with confidence.", "A distortion to a lower symmetry strains the crystal by up to 1.8% and shifts atoms by up to 0.05 Å, which is averaged out in the structure that is given. Before that averaging, Ru has 6 O (2 at 1.87, 2 at 1.92 and 2 at 1.93 Å); Mn has 6 O (4 at 1.88 and 2 at 1.91 Å).", "Occupations of the d shells' natural orbitals, out of 1 for each spin, with U = 1.7 eV on Mn: Mn, majority 0.99, 0.98 × 2, 0.49, 0.47 and minority 0.33, 0.31, 0.16, 0.15, 0.12.", "The electrons with a U may settle in several states, and this is the lowest that a search found in this cell.", "The band gap is indirect, from M to a point near k = (0.29, 0, 0). Both edges of the gap belong to the minority spin. The least direct gap within one spin lies at a point near k = (0.42, 0, 0). Here k is in the reciprocal axes of the conventional cell.", "The crystal has moments on Ru, which has no U, and in our tests on such compounds so narrow a gap in r²SCAN+U was typically a seventh of HSE06's."]}, "run_times": {"relaxation_and_ground_state": ["The learned potential PET-OMat, first guess at the structure, which DFT may not use (9 atoms): 14 s on 4 vCPUs (AMD EPYC).", "r²SCAN+U single point, 43 runs: from 9 s (9 atoms, 294 k-points, light settings) to 29 s (9 atoms, 240 k-points, spin-polarised, light settings) on 4 vCPUs (AMD EPYC), summing to 13 min.", "r²SCAN+U single point, 34 runs (spin-polarised): from 8 s (18 atoms, 147 k-points, light settings) to 70 s (18 atoms, 500 k-points) on 16 vCPUs (AMD EPYC), summing to 9.8 min.", "r²SCAN+U search for the lowest filling of the orbitals, 3 runs (9 atoms, 3×3×3 k-mesh, spin-polarised, light settings): 13 to 44 s each on 4 vCPUs (AMD EPYC), summing to 75 s.", "r²SCAN+U relaxation, 16 runs (spin-polarised): from 17 s (9 atoms, 300 k-points, 2 steps) to 61 s (18 atoms, 144 k-points, 8 steps) on 16 vCPUs (AMD EPYC), summing to 9.1 min.", "r²SCAN+U single point with band energies, 3 runs (9 atoms, 300 k-points, spin-polarised): from 14 s (bands at 15 k-points) to 33 s (bands at 277 k-points) on 16 vCPUs (AMD EPYC), summing to 62 s.", "Together these used 6.3 vCPU-hours."]}}